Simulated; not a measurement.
{"formula": "CsRuV2O8", "space_group": "C2/m", "property": "relaxed structure and formation energy", "method": {"name": "r²SCAN", "program": "dft", "known_error": "On oxides and halides in our tests, it missed measured formation enthalpies by 0.07 eV per atom and volumes by 1% on average. Its competing phases and elements may have used any of our builds. Put on one zero, their energies agreed within 0.13 meV per atom in nine of ten, but about one magnetic run in fifty ended in another state."}, "notes": ["The hull is built from a list of measured and predicted phases of these elements, in the same method. Most of those were relaxed by a learned potential and then loosely by DFT, which in a few left the potential's cell as it was.", "In our tests the cohesive energies of 22 transition metals missed by 0.4 eV per atom on average, and a compound carries its elements' errors in proportion.", "A label such as O1 counts that element's sites, in the structure's order.", "The formation energy is relative to bcc Cs, hcp Ru, bcc V and O₂ molecules.", "Our list of phases has no other structure of this formula, so none was compared.", "Its gap is called direct or indirect in the zone of the magnetic cell, which is twice as large as the crystal's primitive cell and folds its bands.", "The calculation leaves out spin–orbit coupling, which is strong on Ru, and can change or remove the moments, and with them the order and any gap.", "r²SCAN can choose the wrong magnetic order, or give one to a crystal that really has none."], "caution": "Some of these results are doubtful; see the notes after them.", "values": {"formation_energy_eV_per_atom": -2.098, "energy_above_hull_meV_per_atom": 9, "cohesive_energy_eV_per_atom": 5.35, "band_gap_eV": 1.04, "gap_is_direct": true, "least_direct_gap_eV": 1.04, "density_g_per_cm3": 3.67, "volume_Å3_per_atom": 17.51, "magnetic_order": "antiferromagnetic", "kind_of_order_is_decided_in_this_method": true, "net_moment_μB_per_formula_unit": 0.0, "dimensions_of_bonding": 3, "is_polar": false, "nearest_neighbours_Å": {"V–O": 1.62, "Ru–O": 1.92, "Cs–O": 3.19}, "neighbours": {"Cs": "10 O (4 at 3.19, 2 at 3.20 and 4 at 3.35 Å)", "Ru": "6 O at 1.92 Å [RuO₆ octahedron]", "V": "4 O (1 at 1.62, 1 at 1.72 and 2 at 1.76 Å) [VO₄ tetrahedron]", "O1": "1 V at 1.72 Å and 1 Ru at 1.92 Å (V–O–Ru 152°)", "O2": "1 V at 1.62 Å and 3 Cs (1 at 3.20 and 2 at 3.35 Å)", "O3": "1 V at 1.76 Å, 1 Ru at 1.92 Å (V–O–Ru 138°) and 1 Cs at 3.19 Å"}, "shortest_distances_of_other_pairs_Å": {"Ru–V": 3.44, "Cs–V": 3.97}, "lowest_mixture_of_other_formulas": [{"formula": "Cs3V5O14", "space_group": "P31m", "share_of_atoms": 0.458, "formation_energy_eV_per_atom": -2.556, "structure_is_by_analogy": true}, {"formula": "Ru2O5", "space_group": "C2/c", "share_of_atoms": 0.292, "formation_energy_eV_per_atom": -1.031, "structure_is_from": "Alexandria"}, {"formula": "CsV3O8", "space_group": "P2_1/m", "share_of_atoms": 0.25, "formation_energy_eV_per_atom": -2.54, "structure_is_from": "the Materials Project"}], "energy_above_that_mixture_meV_per_atom": 9}, "structure": {"cell": {"a": 8.908, "b": 5.578, "c": 8.486, "beta": 94.77}, "sites": [["Cs", "2a", 0, 0, 0], ["Ru", "2c", 0, 0, 0.5], ["V", "4i", 0.3704, 0, 0.6839], ["O", "4i", 0.214, 0, 0.5499], ["O", "4i", 0.3251, 0, 0.8645], ["O", "8j", 0.0213, 0.2416, 0.3415]], "relaxed_in": "r²SCAN", "before_relaxation": {"source": "a calculated one from the Open Quantum Materials Database", "space_group": "C2/m", "cell": {"a": 8.543, "b": 5.591, "c": 8.166, "beta": 95.54}, "sites": [["Cs", "2a", 0, 0, 0], ["Ru", "2c", 0, 0, 0.5], ["V", "4i", 0.3804, 0, 0.6888], ["O", "4i", 0.2267, 0, 0.5302], ["O", "4i", 0.3207, 0, 0.8741], ["O", "8j", 0.0013, 0.2416, 0.3287]]}}, "notes_on_the_results": {"notes": ["DFT reaches this structure both by itself and after a learned potential has taken the relaxation's first steps. No distortion of lower symmetry was looked for, except any that an order of spins or orbitals brings, so the crystal may be unstable against one.", "Through its 6 O, Ru shares corners with 6 V. Through its 4 O, V shares corners with 3 Ru. That count leaves out Cs.", "In its magnetic order, a distortion shifts atoms by up to 0.02 Å, which is averaged out in the structure that is given.", "Without a U, the gap in r²SCAN of a compound with moments on an open d shell can be several times too narrow."]}, "run_times": {"relaxation_and_ground_state": ["The learned potential PET-OMat, first guess at the structure, which DFT may not use (12 atoms): 8 s on 4 vCPUs (AMD EPYC).", "r²SCAN single point, 7 runs (12 atoms): from 8 s (48 k-points, spin-polarised) to 16 s (72 k-points, spin-polarised, light settings) on 4 vCPUs, summing to 92 s.", "r²SCAN single point, 9 runs (spin-polarised): from 8 s (24 atoms, 36 k-points, light settings) to 27 s (24 atoms, 112 k-points) on 16 vCPUs, summing to 2.6 min.", "r²SCAN relaxation, 3 runs (spin-polarised): from 11 s (12 atoms, 48 k-points, 6 steps) to 44 s (24 atoms, 36 k-points, 7 steps) on 16 vCPUs (Intel Xeon), summing to 80 s.", "r²SCAN single point with band energies, 2 runs (24 atoms, 112 k-points, spin-polarised): 39 s (bands at 7 k-points) and 52 s (bands at 68 k-points) on 16 vCPUs (Intel Xeon).", "Together these used 94 vCPU-minutes."]}}